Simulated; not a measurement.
{"material": "amorphous SiO₂/largely crystalline HfO₂ with an oxide layer of 50% Ge and 50% La", "family": "dipole layers between amorphous silica and largely crystalline hafnia", "design": {"dopant": "Ge", "codopant": "La", "share": 50}, "added_cations_1e14_per_cm2": {"Ge": 3.63, "La": 3.63}, "method": "Learned potentials made this structure. NEP89 quenched the two films, and PET-MAD relaxed them, and then, with every mass set to 25 u, melted the middle of the stack at 5000 K, held it at 3200 K for 4.5 ps, cooled it to 1400 K in 9 ps and then to 100 K, and relaxed it. r²SCAN at 500 eV (PAW, Γ point, dipole correction) then relaxed it for up to 12 steps, towards 0.12 eV/Å. Atoms tagged 0 stayed where the potentials put them, and those tagged 2 moved as one body. The undoped stacks' and crystalline oxides' values were calculated beforehand in the DFT code, with the same PAW files. A threshold shift is the vacuum step of a blank, which is the same stack with a layer of HfO₂, less this stack's.", "check_against_measurements": "This method missed its check: for six elements, differences between mean shifts were 0.32 V off, where 0.25 was allowed and predicting no change gives 0.44. That supports a large change's direction, and not its size. The other quantities are unchecked. No measured shift was compared for Ge.", "limits": "There is no silicon channel, gate metal or fixed charge, and the layer was put at the interface by hand. The potentials have no explicit long-range electrostatics. PET-MAD's energies favour large dipoles more than r²SCAN's do, so it probably exaggerates differences between layers. The slab's free faces can set its gap. The melt's height is fixed by an assumed volume for each oxide, which the added thickness mostly repeats.", "note": "This is one small glass. Its step scatters from glass to glass by 0.6 to 1.2 V, depending on the layer, so only the mean of many is a prediction. A state's shares are as the DFT code divides it among the atoms, and another division would give other shares.", "zero_of_the_shifts": "The blank only adds HfO₂ to HfO₂, which should shift nothing, yet its vacuum step lies 0.26 ± 0.05 V from that of the stack with no layer, for an unknown cause. So the zero of these shifts is unsure by about that much, and those from the blank were mostly more negative than the measured ones.", "threshold_shift_of_all_cells_V": {"mean": -0.325, "standard_error": 0.071, "cells": 128, "mean_from_the_stack_with_no_layer": -0.06}, "r2SCAN": {"vacuum_step_hafnia_less_silica_eV": -1.726, "slab_gap_eV": 4.185, "highest_filled_state_shares": {"Si": 0.0, "O": 0.95, "Hf": 0.04, "Ge": 0.0, "La": 0.01}, "lowest_empty_state_shares": {"Si": 0.01, "O": 0.48, "Hf": 0.28, "Ge": 0.11, "La": 0.12}, "threshold_shift_V": -0.191, "largest_force_left_eV_per_angstrom": 0.111, "dopants": {"Ge": {"effective_coordination_number": 3.9, "oxygen_bond_angstrom": 1.768, "share_of_its_oxygens_on_Si": 0.2, "share_of_its_oxygens_on_Hf": 0.53}, "La": {"effective_coordination_number": 6.15, "oxygen_bond_angstrom": 2.484, "share_of_its_oxygens_on_Si": 0.24, "share_of_its_oxygens_on_Hf": 0.67}}, "Si_O_Si_bridges": 43, "oxygens_on_one_Si": 10, "O_O_bonds": 0}, "structure_from_the_learned_potentials": {"cell_angstrom": [10.5, 10.5, 29.0], "elements": "Si Si O O Si O Si O O O O O Si O O O Si O O O O Si O O Si O O O O O Si O O O O O O Si O O Si O O O Si O O O O O O Si O Si O O O Si O Si Si O Si Si Si Si Si O Si O Si O O O O Hf O Hf O O Hf O O Hf Hf Hf O Hf Hf O Hf O O O O O O O O Hf Hf O O O Hf Hf O Hf O O O O O Hf O O Hf Hf O O O Hf O O O O O Hf O O O Hf Hf O O O O Hf Hf Hf O O O O O Ge Ge La O O La O La O Ge O O O O O O O O O Ge La", "tags": "1110110010101001010011110011100110001110111001110010000001111010000001102221222211111211211112222121222122122211211222111121112111222122112121211111111111111111111111", "positions_angstrom": [[9.969, 7.765, 11.274], [1.53, 1.3, 16.042], [9.252, 7.74, 9.841], [8.092, 8.083, 7.601], [0.143, 2.6, 8.946], [8.999, 7.894, 12.58], [3.524, 4.917, 7.626], [3.116, 3.634, 6.682], [10.409, 1.153, 9.708], [4.098, 6.416, 5.135], [6.847, 1.734, 17.936], [0.769, 2.7, 5.705], [0.719, 0.172, 10.775], [2.774, 8.664, 6.105], [2.64, 6.227, 7.268], [7.616, 1.387, 9.595], [5.498, 5.743, 5.767], [0.228, 6.314, 11.339], [1.29, 6.825, 5.179], [4.812, 10.078, 5.699], [4.209, 8.36, 9.996], [4.474, 4.6, 10.443], [3.847, 3.731, 16.11], [4.059, 0.396, 10.779], [6.309, 0.128, 5.893], [5.06, 5.32, 7.273], [5.133, 8.235, 12.435], [4.288, 5.977, 11.265], [3.457, 4.612, 9.189], [6.863, 2.955, 7.336], [2.055, 2.389, 6.662], [5.177, 2.017, 9.119], [9.272, 0.011, 13.828], [10.346, 6.828, 7.52], [1.585, 2.335, 8.22], [8.13, 5.674, 8.614], [7.616, 10.094, 11.816], [7.578, 1.142, 11.209], [6.075, 1.595, 11.682], [6.619, 6.899, 5.711], [10.062, 4.781, 11.252], [8.686, 2.002, 11.932], [6.534, 6.96, 10.451], [3.594, 10.123, 8.134], [2.75, 7.057, 5.874], [8.443, 5.063, 11.094], [6.065, 4.478, 10.023], [7.352, 8.806, 14.207], [6.418, 1.572, 5.134], [9.166, 7.465, 5.279], [0.093, 3.875, 9.974], [3.431, 10.082, 6.527], [10.021, 4.987, 5.768], [7.791, 7.989, 5.993], [2.642, 0.963, 6.164], [6.151, 4.342, 5.16], [6.517, 0.387, 7.478], [5.063, 7.426, 11.072], [0.005, 9.304, 11.329], [3.477, 9.776, 9.701], [4.807, 1.832, 10.684], [9.66, 3.036, 7.689], [7.291, 5.554, 10.046], [9.029, 7.041, 8.44], [10.364, 6.546, 5.909], [6.956, 3.012, 5.703], [6.589, 1.735, 8.363], [8.534, 3.008, 5.306], [9.867, 3.431, 6.114], [4.316, 1.74, 17.986], [8.444, 9.358, 13.043], [7.341, 9.453, 5.44], [5.988, 7.397, 23.86], [8.38, 9.146, 21.853], [3.18, 0.396, 23.808], [0.277, 3.679, 18.349], [5.659, 2.147, 22.049], [9.797, 0.393, 22.338], [5.987, 0.397, 23.861], [3.131, 9.148, 21.851], [8.008, 5.583, 19.827], [2.057, 0.004, 19.009], [0.257, 0.365, 16.379], [3.127, 2.056, 19.632], [10.156, 2.114, 13.229], [7.132, 9.146, 23.438], [4.364, 6.097, 17.926], [7.96, 2.201, 19.686], [4.546, 7.397, 22.334], [3.849, 3.895, 20.067], [5.662, 0.243, 18.546], [9.004, 8.029, 16.084], [6.934, 7.424, 19.979], [5.659, 5.646, 22.048], [3.13, 2.148, 21.851], [0.738, 0.394, 23.864], [3.13, 5.65, 21.851], [1.185, 2.368, 19.675], [8.428, 3.898, 23.812], [0.228, 0.625, 18.607], [1.884, 5.644, 23.439], [5.987, 3.898, 23.862], [0.408, 9.145, 22.051], [4.232, 9.119, 17.934], [7.133, 5.646, 23.439], [1.883, 2.144, 23.438], [9.146, 2.75, 14.922], [7.132, 2.146, 23.439], [0.738, 3.895, 23.866], [3.179, 3.897, 23.807], [9.562, 4.104, 19.996], [4.372, 7.412, 20.184], [8.38, 2.148, 21.854], [6.02, 7.281, 18.133], [9.704, 4.68, 16.9], [3.18, 7.397, 23.81], [9.796, 7.394, 22.339], [4.547, 3.898, 22.334], [4.33, 0.354, 20.194], [6.96, 3.891, 19.869], [7.024, 0.344, 20.037], [3.168, 5.778, 19.542], [0.408, 5.645, 22.052], [6.931, 9.17, 18.03], [9.487, 7.332, 20.089], [1.501, 2.317, 17.286], [0.407, 2.145, 22.054], [5.446, 2.383, 16.32], [1.577, 5.168, 18.45], [6.832, 3.761, 16.044], [0.74, 7.394, 23.863], [1.884, 9.143, 23.438], [9.796, 3.894, 22.34], [9.628, 9.418, 18.254], [8.429, 7.397, 23.813], [8.429, 0.395, 23.811], [1.861, 7.506, 19.485], [8.259, 9.068, 19.77], [4.547, 0.398, 22.336], [3.075, 8.974, 19.792], [5.658, 9.148, 22.048], [9.582, 0.404, 20.266], [8.38, 5.649, 21.854], [2.823, 0.297, 15.987], [8.25, 5.673, 14.652], [3.179, 9.134, 16.43], [7.718, 7.239, 15.244], [8.404, 10.435, 16.143], [10.437, 3.959, 12.578], [1.621, 2.202, 14.649], [0.074, 7.202, 17.755], [7.633, 6.131, 17.95], [3.919, 6.122, 15.5], [0.989, 1.081, 12.072], [8.486, 4.207, 15.667], [2.041, 7.836, 16.59], [4.093, 3.193, 11.203], [6.059, 0.499, 15.807], [9.366, 2.096, 18.188], [1.912, 9.915, 9.985], [4.074, 8.594, 15.051], [6.138, 7.095, 16.005], [4.488, 2.023, 14.317], [3.013, 4.76, 13.839], [3.198, 3.203, 14.506], [5.154, 10.136, 13.691]]}, "structure_after_r2SCAN": {"cell_angstrom": [10.5, 10.5, 29.0], "elements": "Si Si O O Si O Si O O O O O Si O O O Si O O O O Si O O Si O O O O O Si O O O O O O Si O O Si O O O Si O O O O O O Si O Si O O O Si O Si Si O Si Si Si Si Si O Si O Si O O O O Hf O Hf O O Hf O O Hf Hf Hf O Hf Hf O Hf O O O O O O O O Hf Hf O O O Hf Hf O Hf O O O O O Hf O O Hf Hf O O O Hf O O O O O Hf O O O Hf Hf O O O O Hf Hf Hf O O O O O Ge Ge La O O La O La O Ge O O O O O O O O O Ge La", "tags": "1110110010101001010011110011100110001110111001110010000001111010000001102221222211111211211112222121222122122211211222111121112111222122112121211111111111111111111111", "positions_angstrom": [[9.986, 7.769, 11.252], [1.537, 1.342, 15.908], [9.259, 7.755, 9.829], [8.092, 8.083, 7.601], [0.142, 2.597, 8.939], [9.008, 7.9, 12.548], [3.524, 4.917, 7.626], [3.116, 3.634, 6.682], [10.406, 1.139, 9.681], [4.098, 6.416, 5.135], [6.843, 1.762, 17.788], [0.769, 2.7, 5.705], [0.729, 0.17, 10.746], [2.774, 8.664, 6.105], [2.64, 6.227, 7.268], [7.64, 1.418, 9.564], [5.498, 5.743, 5.767], [0.249, 6.323, 11.312], [1.29, 6.825, 5.179], [4.812, 10.078, 5.699], [4.214, 8.341, 9.961], [4.48, 4.588, 10.434], [3.842, 3.767, 15.943], [4.074, 0.376, 10.778], [6.309, 0.128, 5.893], [5.06, 5.32, 7.273], [5.158, 8.216, 12.387], [4.3, 5.97, 11.245], [3.458, 4.606, 9.186], [6.863, 2.955, 7.336], [2.055, 2.389, 6.662], [5.173, 2.005, 9.11], [9.284, 0.03, 13.75], [10.346, 6.828, 7.52], [1.585, 2.335, 8.22], [8.13, 5.674, 8.614], [7.648, 10.108, 11.728], [7.598, 1.165, 11.169], [6.09, 1.595, 11.652], [6.619, 6.899, 5.711], [10.076, 4.794, 11.23], [8.693, 2.034, 11.894], [6.542, 6.955, 10.415], [3.594, 10.123, 8.134], [2.75, 7.057, 5.874], [8.455, 5.077, 11.086], [6.073, 4.462, 10.024], [7.344, 8.849, 14.107], [6.418, 1.572, 5.134], [9.166, 7.465, 5.279], [0.095, 3.872, 9.961], [3.431, 10.082, 6.527], [10.021, 4.987, 5.768], [7.791, 7.989, 5.993], [2.642, 0.963, 6.164], [6.151, 4.342, 5.16], [6.517, 0.387, 7.478], [5.076, 7.412, 11.028], [0.018, 9.306, 11.32], [3.483, 9.759, 9.691], [4.808, 1.822, 10.672], [9.66, 3.036, 7.689], [7.296, 5.545, 10.037], [9.029, 7.041, 8.44], [10.364, 6.546, 5.909], [6.956, 3.012, 5.703], [6.589, 1.735, 8.363], [8.534, 3.008, 5.306], [9.867, 3.431, 6.114], [4.313, 1.778, 17.832], [8.46, 9.381, 12.963], [7.341, 9.453, 5.44], [5.969, 7.407, 23.689], [8.361, 9.156, 21.681], [3.161, 0.406, 23.636], [0.258, 3.693, 18.184], [5.64, 2.156, 21.878], [9.778, 0.403, 22.167], [5.968, 0.407, 23.689], [3.112, 9.157, 21.679], [7.971, 5.573, 19.664], [2.055, 0.018, 18.837], [0.268, 0.41, 16.249], [3.115, 2.071, 19.466], [10.176, 2.136, 13.177], [7.112, 9.156, 23.266], [4.307, 6.121, 17.742], [7.951, 2.201, 19.519], [4.527, 7.406, 22.162], [3.823, 3.913, 19.898], [5.652, 0.267, 18.371], [8.972, 8.026, 15.959], [6.915, 7.414, 19.823], [5.64, 5.656, 21.877], [3.111, 2.157, 21.68], [0.719, 0.403, 23.692], [3.111, 5.66, 21.68], [1.166, 2.366, 19.506], [8.409, 3.907, 23.641], [0.223, 0.638, 18.467], [1.864, 5.653, 23.267], [5.968, 3.907, 23.69], [0.389, 9.155, 21.879], [4.213, 9.141, 17.769], [7.114, 5.656, 23.267], [1.864, 2.154, 23.267], [9.149, 2.775, 14.839], [7.113, 2.155, 23.267], [0.719, 3.904, 23.695], [3.159, 3.906, 23.635], [9.543, 4.111, 19.832], [4.365, 7.424, 20.002], [8.361, 2.157, 21.682], [5.982, 7.285, 17.976], [9.686, 4.727, 16.759], [3.161, 7.407, 23.638], [9.776, 7.404, 22.167], [4.528, 3.907, 22.163], [4.318, 0.369, 20.026], [6.939, 3.88, 19.744], [7.003, 0.348, 19.875], [3.14, 5.792, 19.365], [0.389, 5.654, 21.88], [6.906, 9.171, 17.888], [9.467, 7.34, 19.915], [1.516, 2.391, 17.121], [0.388, 2.154, 21.882], [5.431, 2.422, 16.169], [1.538, 5.194, 18.304], [6.823, 3.782, 15.898], [0.72, 7.404, 23.692], [1.865, 9.153, 23.266], [9.776, 3.904, 22.168], [9.603, 9.438, 18.103], [8.41, 7.406, 23.642], [8.41, 0.405, 23.64], [1.848, 7.526, 19.35], [8.227, 9.067, 19.602], [4.528, 0.408, 22.164], [3.069, 8.984, 19.624], [5.639, 9.157, 21.876], [9.564, 0.416, 20.104], [8.361, 5.658, 21.682], [2.832, 0.351, 15.862], [8.214, 5.692, 14.492], [3.143, 9.179, 16.287], [7.69, 7.262, 15.092], [8.394, 10.444, 16.038], [10.456, 3.985, 12.56], [1.614, 2.229, 14.51], [0.049, 7.205, 17.624], [7.566, 6.096, 17.795], [3.854, 6.181, 15.31], [1.016, 1.091, 12.025], [8.47, 4.245, 15.533], [1.981, 7.907, 16.466], [4.094, 3.18, 11.192], [6.017, 0.514, 15.712], [9.363, 2.098, 18.022], [1.92, 9.894, 9.978], [3.998, 8.622, 14.893], [6.108, 7.135, 15.858], [4.482, 2.049, 14.163], [2.992, 4.779, 13.676], [3.194, 3.225, 14.35], [5.137, 10.155, 13.586]]}, "run_times": ["melt and quench of 2 cells with the learned potential PET-MAD, 64 runs (166 atoms): 2,904 to 7,029 s each on 4 vCPUs (AMD EPYC, Intel Xeon).", "r²SCAN relaxation, 128 runs (166 atoms): 100 to 1,535 s each on 16 vCPUs (AMD EPYC, Intel Xeon).", "HSE06 single point, 4 runs (166 atoms): 404 to 807 s each on 16 vCPUs (AMD EPYC, Intel Xeon)."]}